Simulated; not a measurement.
{"material": "amorphous La₀.₈Si₀.₂O₁.₆ on Si", "family": "amorphous insulators on silicon, germanium and other cubic channels", "design": {"channel": "Si", "host": "La", "guest": "Si", "share": 0.2, "nitrogen": 0}, "what": "one cell of amorphous La₀.₈Si₀.₂O₁.₆", "formula": "La28O56Si7", "method": "Quenched from the melt with the learned potential PET-MAD, which also gave the vibrations, and relaxed with its cell in r²SCAN (our DFT code). The gap with vibrations is from one snapshot, so its difference from the gap at rest is noisy. A gap is at Γ. It passes over one filled level for every 20 anions, and up to as many empty ones that are spread over fewer than ten atoms. The optical permittivity is from r²SCAN in VASP.", "check_against_measurements": {"summary": "This method failed its check, against internal photoemission from one group on 12 channels and photoemission from seven groups on silicon. Between channels, a change in the insulator's conduction edge over the channel's valence edge was 0.68 eV off (root mean square), where 0.5 was allowed and predicting no change gives 0.70. A change of insulator was 0.69 eV off for electrons, against 0.64, and 0.87 for holes, against 0.92. Without silica, both were about twice as far off as predicting no change. Against internal photoemission, the conduction edges of insulators other than silica lay 0.5 eV too low on silicon, on average, and 0.5 eV too high on germanium. Barriers for holes were 0.7 eV too high on average, and Al₂O₃'s and HfO₂'s on silicon 0.9 to 2.3 eV too high. Nine of the alloy channels weren't compared, SiGe among them. The channel's gap, which the barrier for electrons subtracts, is unchecked, as are the density, the permittivity and the bonds.", "properties": {}}, "caveats": ["By our own rule, a cell is partly crystallised if its cations' strongest Bragg peak is over half a perfect crystal's. Glassy ones have 0.15 to 0.4 of it, and some lie between.", "The hybrid's gaps of these glasses can miss those of real films by about 2 eV either way. Silica's is 9.9 eV against a measured 8.9 (Afanas'ev and Stesmans, 2000)."], "quench_ps": 13.8, "partly_crystallised": false, "density_g_cm3": 5.505, "optical_permittivity_zz": 3.887, "gap_ev": {"r2scan": 4.034, "hse06": 5.101, "dielectric_dependent_pbe0": 5.905, "dielectric_dependent_pbe0_with_vibrations": 5.698}, "cations": {"La": {"anions_around": 6.643, "median_bond_angstrom": 2.484}, "Si": {"anions_around": 4.0, "median_bond_angstrom": 1.636}}, "largest_force_left_ev_angstrom": 0.064, "structure_from_learned_potential": {"lattice_angstrom": [[11.413, 0.0, 0.0], [0.0, 11.413, 0.0], [0.0, 0.0, 11.413]], "sites_fractional": [["O", 0.0641, 0.2817, 0.1614], ["La", 0.1351, 0.7147, 0.9635], ["O", 0.349, 0.3245, 0.7487], ["O", 0.7577, 0.6576, 0.8215], ["La", 0.6942, 0.3759, 0.753], ["Si", 0.7781, 0.7466, 0.3484], ["O", 0.7457, 0.7838, 0.0369], ["O", 0.6026, 0.0213, 0.0543], ["La", 0.6878, 0.8001, 0.6663], ["O", 0.0429, 0.1174, 0.8066], ["La", 0.6864, 0.2774, 0.3405], ["O", 0.8421, 0.3588, 0.1624], ["O", 0.4076, 0.3862, 0.5383], ["O", 0.311, 0.4277, 0.2024], ["O", 0.7691, 0.9617, 0.5807], ["La", 0.9151, 0.386, 0.5168], ["Si", 0.4182, 0.8774, 0.6157], ["O", 0.8946, 0.8268, 0.3603], ["O", 0.6861, 0.8255, 0.2737], ["O", 0.68, 0.1773, 0.8172], ["O", 0.0133, 0.434, 0.3208], ["La", 0.02, 0.6445, 0.3371], ["La", 0.5468, 0.8073, 0.1208], ["O", 0.3307, 0.1071, 0.787], ["La", 0.4484, 0.6598, 0.8507], ["O", 0.0841, 0.5022, 0.8707], ["La", 0.434, 0.1219, 0.2084], ["O", 0.6888, 0.4029, 0.956], ["O", 0.5682, 0.6142, 0.0244], ["La", 0.7032, 0.2088, 0.0248], ["O", 0.2423, 0.5556, 0.4152], ["La", 0.958, 0.6091, 0.7484], ["O", 0.8201, 0.8753, 0.8242], ["O", 0.7037, 0.4113, 0.5066], ["La", 0.8455, 0.0737, 0.7566], ["O", 0.8708, 0.0886, 0.0082], ["O", 0.5183, 0.9785, 0.6433], ["La", 0.0691, 0.1124, 0.0313], ["O", 0.3907, 0.8883, 0.9916], ["O", 0.8789, 0.1977, 0.5993], ["Si", 0.2675, 0.9265, 0.0491], ["O", 0.215, 0.2646, 0.925], ["La", 0.1909, 0.968, 0.3442], ["O", 0.4884, 0.7715, 0.5513], ["O", 0.0985, 0.6052, 0.1435], ["O", 0.325, 0.9514, 0.5358], ["La", 0.5996, 0.9563, 0.4182], ["La", 0.5674, 0.561, 0.424], ["O", 0.2251, 0.8259, 0.1386], ["O", 0.3119, 0.5937, 0.996], ["O", 0.1035, 0.7597, 0.7472], ["La", 0.516, 0.0099, 0.8669], ["O", 0.4553, 0.9372, 0.2731], ["O", 0.9086, 0.2434, 0.3482], ["La", 0.489, 0.4447, 0.1054], ["O", 0.8933, 0.4147, 0.7242], ["Si", 0.8067, 0.7632, 0.9106], ["O", 0.5714, 0.2599, 0.1728], ["La", 0.2192, 0.3622, 0.3861], ["O", 0.0845, 0.9913, 0.5317], ["O", 0.0123, 0.5968, 0.5468], ["O", 0.9326, 0.7061, 0.9494], ["O", 0.1665, 0.9313, 0.9461], ["La", 0.832, 0.9527, 0.1632], ["La", 0.2917, 0.655, 0.2433], ["Si", 0.9557, 0.3272, 0.2421], ["O", 0.3416, 0.8257, 0.7242], ["La", 0.9102, 0.0506, 0.4513], ["O", 0.5685, 0.8182, 0.831], ["La", 0.1676, 0.4373, 0.0503], ["La", 0.7621, 0.5492, 0.0855], ["O", 0.1767, 0.7742, 0.3838], ["O", 0.5192, 0.4868, 0.7245], ["La", 0.0846, 0.3147, 0.7535], ["O", 0.3077, 0.548, 0.6919], ["O", 0.4844, 0.6567, 0.264], ["O", 0.2619, 0.0521, 0.115], ["O", 0.0174, 0.0137, 0.224], ["O", 0.1187, 0.329, 0.5626], ["Si", 0.3949, 0.4396, 0.6702], ["O", 0.4467, 0.2319, 0.9511], ["O", 0.6257, 0.4669, 0.2582], ["O", 0.8167, 0.6311, 0.2748], ["La", 0.162, 0.9611, 0.7209], ["La", 0.209, 0.6835, 0.5724], ["La", 0.3932, 0.1604, 0.5533], ["O", 0.2937, 0.1624, 0.3776], ["O", 0.715, 0.709, 0.4702], ["O", 0.7431, 0.0628, 0.3111], ["O", 0.536, 0.1513, 0.4176], ["Si", 0.3388, 0.2304, 0.8614]]}, "structure_after_r2scan": {"lattice_angstrom": [[12.231, -0.052, -0.075], [-0.052, 11.422, 0.095], [-0.075, 0.095, 10.758]], "sites_fractional": [["O", 0.0552, 0.2883, 0.1425], ["La", 0.1369, 0.7255, 0.9609], ["O", 0.4066, 0.3164, 0.7499], ["O", 0.7663, 0.6608, 0.8307], ["La", 0.6907, 0.3834, 0.7452], ["Si", 0.7824, 0.7387, 0.367], ["O", 0.7522, 0.7673, 0.0547], ["O", 0.6254, 0.0146, 0.0511], ["La", 0.6771, 0.8094, 0.6864], ["O", 0.0396, 0.1042, 0.81], ["La", 0.6839, 0.2705, 0.3477], ["O", 0.8455, 0.3651, 0.1396], ["O", 0.3999, 0.3821, 0.5177], ["O", 0.307, 0.4242, 0.1942], ["O", 0.7654, 0.9673, 0.5916], ["La", 0.9094, 0.3952, 0.5057], ["Si", 0.4151, 0.8701, 0.6096], ["O", 0.8857, 0.8288, 0.3664], ["O", 0.6833, 0.8036, 0.2883], ["O", 0.681, 0.1825, 0.8177], ["O", 0.0052, 0.4385, 0.3077], ["La", 0.0213, 0.651, 0.3278], ["La", 0.5533, 0.8106, 0.1112], ["O", 0.3243, 0.1104, 0.7652], ["La", 0.4427, 0.6542, 0.8437], ["O", 0.0818, 0.5127, 0.8563], ["La", 0.4346, 0.1164, 0.1964], ["O", 0.6705, 0.4044, 0.9602], ["O", 0.5563, 0.6139, 0.0246], ["La", 0.7095, 0.2147, 0.033], ["O", 0.2179, 0.5455, 0.4105], ["La", 0.9497, 0.6149, 0.7458], ["O", 0.8054, 0.8833, 0.8435], ["O", 0.7042, 0.3998, 0.517], ["La", 0.8438, 0.0765, 0.7684], ["O", 0.8705, 0.0972, 0.0077], ["O", 0.5089, 0.9729, 0.6442], ["La", 0.0616, 0.1026, 0.0388], ["O", 0.3977, 0.9365, 0.0149], ["O", 0.8944, 0.2017, 0.6039], ["Si", 0.2717, 0.9405, 0.0551], ["O", 0.2237, 0.2823, 0.89], ["La", 0.1901, 0.9662, 0.3481], ["O", 0.4934, 0.7712, 0.5486], ["O", 0.115, 0.6087, 0.1421], ["O", 0.3265, 0.9485, 0.5287], ["La", 0.6076, 0.9554, 0.4209], ["La", 0.5795, 0.5649, 0.4394], ["O", 0.2388, 0.8299, 0.1432], ["O", 0.307, 0.6096, 0.9856], ["O", 0.101, 0.7668, 0.74], ["La", 0.5201, 0.0256, 0.8673], ["O", 0.4776, 0.9342, 0.2693], ["O", 0.9045, 0.2454, 0.3353], ["La", 0.4872, 0.4481, 0.1238], ["O", 0.8815, 0.4228, 0.7259], ["Si", 0.8152, 0.763, 0.9236], ["O", 0.5679, 0.2583, 0.1741], ["La", 0.2072, 0.3537, 0.377], ["O", 0.0861, 0.0082, 0.5209], ["O", 0.0072, 0.5902, 0.542], ["O", 0.9407, 0.7278, 0.9554], ["O", 0.1819, 0.937, 0.9412], ["La", 0.8232, 0.9486, 0.1586], ["La", 0.2933, 0.6528, 0.2496], ["Si", 0.9519, 0.3325, 0.225], ["O", 0.3403, 0.809, 0.7183], ["La", 0.9123, 0.0521, 0.4492], ["O", 0.5556, 0.8218, 0.8574], ["La", 0.1776, 0.4416, 0.0328], ["La", 0.7458, 0.5457, 0.0962], ["O", 0.174, 0.77, 0.3988], ["O", 0.5286, 0.5009, 0.6807], ["La", 0.0591, 0.3062, 0.7494], ["O", 0.321, 0.5285, 0.6981], ["O", 0.4741, 0.6238, 0.2738], ["O", 0.2466, 0.058, 0.1335], ["O", 0.0091, 0.0029, 0.2216], ["O", 0.1032, 0.3364, 0.5588], ["Si", 0.4098, 0.4343, 0.6567], ["O", 0.4232, 0.2016, 0.9646], ["O", 0.6373, 0.4646, 0.262], ["O", 0.8224, 0.6205, 0.2987], ["La", 0.1681, 0.9647, 0.712], ["La", 0.1988, 0.6559, 0.5874], ["La", 0.4003, 0.1591, 0.548], ["O", 0.2982, 0.1629, 0.3725], ["O", 0.7288, 0.702, 0.5017], ["O", 0.7468, 0.0621, 0.3099], ["O", 0.5426, 0.1475, 0.4157], ["Si", 0.3398, 0.2275, 0.8504]]}, "run_times": ["r²SCAN and HSE06 on the channel's crystal in our DFT code (8 atoms): 26 s on 16 vCPUs (Intel Xeon).", "melt, quench and vibrations of the glass with PET-MAD, 6 runs (91 atoms): 763 to 1,144 s each on 4 vCPUs (Intel Xeon).", "r²SCAN relaxation of the glass in our DFT code, 6 runs (91 atoms): 180 to 575 s each on 16 vCPUs (AMD EPYC, Intel Xeon).", "levels of the glass in our DFT code, once with HSE06 and twice with dielectric-dependent PBE0, 6 runs (91 atoms): 192 to 446 s each on 16 vCPUs (AMD EPYC, Intel Xeon).", "melt and quench of the insulator on the channel with PET-MAD, 10 runs (208 atoms): 545 to 1,108 s each on 16 vCPUs (AMD EPYC, Intel Xeon).", "r²SCAN relaxation of the stack in our DFT code, 10 runs (208 atoms): 118 to 236 s each on 16 vCPUs (AMD EPYC, Intel Xeon)."]}